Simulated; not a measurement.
{"formula": "La3InN", "space_group": "Pm-3m", "property": "surface energy and work function", "of": {"face": "(1 1 1)", "termination": "half a plane of N, with La3In at 1.48 Å beneath it as cut"}, "method": {"name": "r²SCAN+rVV10 on a slab", "program": "dft", "known_error": "In our r²SCAN tests, work functions were 0.2 eV too low on average and up to 0.7 (37 faces of 16 crystals), and five elements' mean surface energies within 21% of measurement; compounds' are untested."}, "notes": ["The surface stress is rough: in our test on one face of a metal, it went from 0.8 to 1.9 N/m with the mesh and the thickness.", "The cut leaves half of one plane on each side, and a face that ends in a whole plane can have very different values.", "The cut breaks 13.2 La–In (3.62 Å), 13.2 La–La (3.62 Å) and 6.6 La–N (2.56 Å) bonds per nm², for the two new faces together.", "The slab is bare and stoichiometric. A learned potential (PET-OMat) chose its cut and starting positions, from which r²SCAN+rVV10 relaxed it. A reconstruction may have been missed, and no other thickness was tried."], "values": {"surface_energy_J_per_m2": 1.23, "work_function_eV": 3.29, "tensile_surface_stress_averaged_over_directions_N_per_m": 0.6, "outer_atoms_move_out_from_slab_middle_A": {"N": -0.65}}, "structure": {"cell": {"a": 5.118}, "sites": [["La", "3c", 0, 0.5, 0.5], ["In", "1a", 0, 0, 0], ["N", "1b", 0.5, 0.5, 0.5]], "relaxed_in": "r²SCAN+rVV10", "starting_structure": "a measured one from the Crystallography Open Database", "slab": {"atoms": 50, "thickness_A": 14.8, "surface_cell": {"a": 7.24, "b": 12.54, "gamma": 90.0}}}, "ground_state": {"method": "r²SCAN+rVV10", "program": "dft", "energy_above_hull_meV_per_atom": 0, "magnetic_order": "none"}, "notes_on_the_results": {"notes": ["Another cut of this face gives 1.25 J/m², as the mean of its two sides."]}, "run_times": {"this_property": ["The learned potential PET-OMat, first guess at the structure, which DFT may not use (5 atoms): 9 s on 4 vCPUs (AMD EPYC).", "The learned potential PET-OMat, screening and relaxations of candidate slabs, 3 runs (at most 112 atoms): from 33 s (1 face) to 77 s (7 faces) on 16 vCPUs, summing to 2.5 min.", "r²SCAN+rVV10 relaxation in a fixed cell, 4 runs (cell with vacuum): from 23 s (15 atoms, 64 k-points, 5 steps) to 94 s (50 atoms, 15 k-points, 6 steps) on 16 vCPUs (AMD EPYC), summing to 3.8 min.", "r²SCAN+rVV10 single point, 5 runs: from 22 s (15 atoms, 121 k-points, cell with vacuum) to 1.7 min (50 atoms, 40 k-points, cell with vacuum) on 16 vCPUs (AMD EPYC), summing to 4.4 min.", "r²SCAN+rVV10 single point, 3 runs (5 atoms): from 17 s (1,573 k-points) to 40 s (1,584 k-points) on 4 vCPUs (AMD EPYC), summing to 79 s.", "Together these used 2.9 vCPU-hours.", "These runs were for 4 cuts of its faces together."]}}